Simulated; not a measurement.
{"formula": "AgCuCdSiS4", "space_group": "I-4", "property": "point defect", "of": {"defect": "F on S's site"}, "method": {"name": "HSE06 supercell at one k-point, with the atoms held where r²SCAN left them after a search in PBEsol, and corrected for its size", "program": "VASP 6.6.1, with our DFT code for the band gap and the permittivities, and pydefect 0.10.1 for the correction", "known_error": "Twenty donors' levels were 0.13 eV from measured ones on average, but the eight deeper than 0.1 eV were 0.3 off and the worst 1.2."}, "notes": ["Charges from +1 to −3 were calculated, in a supercell of 48 atoms whose images lie 10.3 Å apart. There, at one mean-value k-point, away from Γ, VASP relaxed 20 defect structures with PBEsol, and then, with r²SCAN, the best at each charge that the defect held. A relaxation stops, often at its first step in the second functional, once it is predicted to gain under 4 meV more in the first or 8 meV in the second, and that gain is counted. One that runs out of steps may have up to 50 meV left. The size correction (after Kumagai and Oba) uses a static permittivity of 8.5 to 9.9 by axis.", "Only the nearest neighbours are listed, so longer bonds may be left out.", "The remaining notes are on the crystal's structure and ground state.", "r²SCAN puts Cu's and Ag's filled d levels too high, so such a compound's gap is typically 0.6 to 1.1 eV too narrow, and can close."], "caution": "Some of these results are doubtful; see the notes after them.", "structure": {"cell": {"a": 5.555, "c": 10.663}, "sites": [["Ag", "2a", 0, 0, 0], ["Cu", "2b", 0, 0, 0.5], ["Cd", "2c", 0, 0.5, 0.25], ["Si", "2d", 0, 0.5, 0.75], ["S", "8g", 0.1992, 0.2644, 0.6291]], "relaxed_in": "r²SCAN", "starting_structure": "a calculated one from the Open Quantum Materials Database"}, "values": {"host_band_gap_eV": 2.12, "stable_charges": [1, 0, -1], "transition_levels": [{"charges": "+1/0", "above_valence_band_eV": 1.9, "below_conduction_band_eV": 0.22}, {"charges": "0/-1", "above_valence_band_eV": 2.08, "below_conduction_band_eV": 0.03}]}, "ground_state": {"method": "r²SCAN", "program": "our DFT code", "energy_above_hull_meV_per_atom": 11, "magnetic_order": "none"}, "notes_on_the_results": {"notes": ["VASP then ran HSE06 on three of the defect's structures and on the perfect cell, with the atoms held. Those are the states that were stable in r²SCAN or might become so, and the hybrid hasn't tested any other charge. The valence-band top is the perfect cell's highest level, moved by r²SCAN's step from its k-point to the true top, and the gap of 2.1 eV is HSE06's by our DFT code.", "As the Fermi level rises through the gap, the defect's charge goes from +1 to 0, then −1. (+1/0) lies 1.90 eV above the valence-band top and 0.22 eV below the conduction-band bottom. (0/−1) lies 2.08 eV above the valence-band top and 0.03 eV below the conduction-band bottom.", "Counting from the valence-band top, the study from r²SCAN's energies, in the same gap, has (+1/0) at 1.79 eV; (0/−1) at 1.93 eV.", "At a charge of +1, it has 1 Si at 1.62 Å, where S had 1 Si at 2.14 Å, 1 Cu at 2.30 Å, 1 Ag at 2.53 Å and 1 Cd at 2.57 Å (of which 1 Ag is now 3.44 Å away, 1 Cu is now 3.25 Å away and 1 Cd is now 3.38 Å away), and lies 0.6 Å off the site. At a charge of 0, with one unpaired electron and 42% of the atoms' spin on one Cd, it has 1 Si at 1.63 Å and 1 Cd at 2.71 Å, where S had 1 Si at 2.14 Å, 1 Cu at 2.30 Å, 1 Ag at 2.53 Å and 1 Cd at 2.57 Å (of which 1 Ag is now 2.95 Å away and 1 Cu is now 3.16 Å away), and lies 0.8 Å off the site. At a charge of −1, it has 1 Si at 1.71 Å and 1 Cu at 2.45 Å, where S had 1 Si at 2.14 Å, 1 Cu at 2.30 Å, 1 Ag at 2.53 Å and 1 Cd at 2.57 Å (of which 1 Ag is now 3.00 Å away and 1 Cd is now 3.17 Å away), and lies 1.5 Å off the site, and one Ag atom has moved 0.8 Å towards the defect's site.", "The charge 0 is stable by only 0.09 eV, which is within this method's error, so it may not be stable at all. The level (0/−1) lies so near the conduction-band bottom that the charge −1 may not be stable."]}, "run_times": {"this_property": ["Our DFT code, r²SCAN single point (8 atoms, 4×4×4 k-mesh): 8 s on 4 vCPUs (AMD EPYC).", "Our DFT code, HSE06 single point with band energies (8 atoms, 5×5×5 k-mesh, bands at 1 k-point): 57 s on 16 vCPUs (AMD EPYC).", "Our DFT code, r²SCAN single point with band energies (8 atoms, 128 k-points, bands at 4 k-points): 10 s on 4 vCPUs (AMD EPYC).", "Our DFT code, r²SCAN DFPT Γ-point phonons, permittivity and Born charges with their ground state (8 atoms, 128 k-points, further k-points of its own for the field's response): 43 s on 16 vCPUs (AMD EPYC).", "pydefect, finite-size charge corrections, 23 runs: 2 to 3 s each on 4 vCPUs (AMD EPYC), summing to 60 s.", "Its runs, timed or not, include those on the perfect crystal, and the semilocal search for the defect's structures."]}}